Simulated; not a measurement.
{"formula": "MgFeGa", "space_group": "P4/nmm", "property": "magnetocrystalline anisotropy and orbital moments", "method": {"name": "r²SCAN with spin–orbit coupling, in the projected form, by second variation, summed by tetrahedra", "program": "dft", "known_error": "On 20 ferromagnetic metals in our tests, given their measured structures and orders, it had the measured easy direction for 16 and the anisotropy constant within a factor of two for 10, but another order can reverse its sign. r²SCAN has no unique form for spins that can tilt. On 60 random magnets with small cells, in the DFT code but with smearing, older PAW data and coarser k-meshes, the spin–orbit part in its multicollinear form, which we trust less, differed from the projected form's by a median of 21%, and had the other sign for 6. In the projected form, second variation came within 10% of self-consistent runs for 56 of the 58 of those that had both."}, "notes": ["The anisotropy is for 0 K, and includes the dipolar energy. We haven't tested the orbital moments against measurements.", "The remaining notes are on the crystal's structure and ground state.", "r²SCAN puts the magnetic metals Cr, Fe and Co too low in energy beside many of their compounds, so one that has been made can seem unstable, most of all where that element is among its competing phases.", "r²SCAN can give a metal moments that are too large, or that the real one lacks, and can choose the wrong order."], "structure": {"origin_choice": 2, "cell": {"a": 3.764, "c": 6.788}, "sites": [["Mg", "2c", 0.25, 0.25, 0.3411], ["Fe", "2a", 0.75, 0.25, 0], ["Ga", "2c", 0.25, 0.25, 0.7536]], "relaxed_in": "r²SCAN", "starting_structure": "a calculated one from the Alexandria database"}, "values": {"anisotropy_constant_MJ_per_m3": -0.49, "anisotropy_energy_meV_per_magnetic_atom": -0.15, "easy_plane_at_right_angles_to": "c", "direction_is_clear_of_the_k_point_error": true, "field_that_turns_it_out_of_the_plane_T": 2.3, "spin_magnetisation_T": 0.53, "orbital_moments_μB": {"spins along c": {"Fe": 0.056, "Ga": 0.0}, "spins along a": {"Fe": 0.07, "Ga": -0.003}}}, "ground_state": {"method": "r²SCAN", "program": "dft", "energy_above_hull_meV_per_atom": 95, "magnetic_order": "ferromagnetic"}, "notes_on_the_results": {"notes": ["Spin–orbit coupling is added to the collinear state by second variation. In r²SCAN the spin moments within atomic spheres are Mg −0.05, Fe 2.57, Ga −0.10 μB.", "The spins lie in the plane at right angles to c. Along c they cost 0.147 meV per magnetic atom more, so K = −0.49 MJ/m³, to within about 0.04 from the k-points and how they are summed.", "In meV per magnetic atom, the energy along a less that along c is made of −0.058 from spin–orbit coupling in second variation with smearing, −0.009 from removing the smearing and −0.081 from the dipolar fields between the atoms (without a sample's shape). Half the change in each element's spin–orbit energy is Mg +0.001, Fe −0.030, Ga −0.028. That splits what two elements cause together equally between them, and would add up to the first part if second order were exact.", "Orbital moments are means over a site's atoms, projected on orthogonalised (Löwdin) atomic orbitals, in second variation, and positive where parallel to the atom's spin.", "As a magnet it has no easy axis, and so no magnetic hardness.", "The dipolar part is summed over the spin density of the run without spin–orbit coupling. It leaves out each atom's field on itself, taking an atom to be all the points that lie nearest to it. With touching spheres as the atoms, it would be −0.080 meV per magnetic atom, in place of −0.081.", "In its projected form, r²SCAN sees the spin density only along the direction that is being tested, so a tilt of the spins away from that direction has no exchange field.", "The finest k-mesh has 3,456 points. The directions' energies are summed on it by tetrahedra, which have no smearing but converge more slowly with the k-mesh. The density, the spin and orbital moments and the elements' shares have a Gaussian smearing of 0.1 eV. The PAW data and the cutoff, of 561 eV, are the defaults of the DFT code."]}, "run_times": {"this_property": ["r²SCAN single point (6 atoms, 432 k-points, spin-polarised): 11 s on 4 vCPUs (Intel Xeon).", "NumPy and SciPy, dipolar sum over the spin density: 2 s on 4 vCPUs (Intel Xeon).", "r²SCAN single point with force-theorem magnetic anisotropy, continued from the converged state (6 atoms, 432 k-points, 3,456-point k-mesh for the non-self-consistent bands, spin-polarised): 81 s on 4 vCPUs (Intel Xeon).", "Together these used 6.3 vCPU-minutes."]}}